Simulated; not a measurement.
{"formula": "Cs2AcNpSe4", "space_group": "P2/m", "property": "orbital make-up of the electronic states", "method": {"name": "r²SCAN+rVV10, with Löwdin's projections of the states", "program": "our DFT code", "known_error": "In our tests on 61 crystals, our DFT code and VASP agreed within 0.05 eV on a centre and 1 point on a share nine times in ten, but another choice of orbitals often changes a share by 10 to 60% of itself, and typically moves a centre by 0.1 eV, or by 0.3 for an early metal's d and 0.7 for a metal's p."}, "notes": ["Our DFT code projects the states on free atoms' orbitals, made orthogonal by Löwdin's method, and our own script averages over energy, so counts and shares are approximate.", "A shell's centre is the mean energy of the middle 80% of its filled states, over all its element's atoms, and its marks are the means around their 10% and 90% points. Its count includes its share of the bonds, so a formally empty shell has one too.", "Energies are from the valence-band top, and states are counted down to −12 eV, or −17 for Cs 5p, Ac 6d, Np 6d and Se 4p. A shell may have gaps between its marks, so its centre is a mean and needn't be a level. Weight in a distant band can pull a mark far out, and the centre too.", "In reality the 5f states of Np are much changed by spin–orbit coupling and by correlation, which are left out, so their figures are only a rough guide.", "The shares of the highest filled and the lowest empty state are means over any states that are degenerate with them. Those within 0.3 eV can differ, since a flatter band nearby can outweigh that state.", "The rest of the states lies in shells that aren't named, such as most elements' outer s, or in no orbital, as between the atoms. Most metals' empty p shells aren't projected on, so their neighbours' counts and shares take in part of that weight.", "The empty d shell of Cs isn't projected on, so the other atoms' shares take in part of that weight.", "The d shells of Ac and Np are wide enough to take in part of the neighbours' states, so their weight in the filled states can be too high.", "The f shell of Ac is empty in the free atom, so its count is mixed in from other states, and its weight in the filled states depends much on the projection.", "These states are calculated without spin–orbit coupling, which would split Cs 5p and Se 4p.", "The remaining notes are on the crystal's structure and ground state.", "A partly filled 5f shell has several states in r²SCAN, and a calculation can end in one that is up to 0.1 eV per atom above the lowest, with another gap and another ranking of the magnetic orders.", "The ground state's moments on neptunium are the spins alone, without the orbital moments that spin–orbit coupling brings. The real moments on neptunium, and their order, may be quite different, or they may vanish.", "r²SCAN puts the filled 5f levels of neptunium too high and the empty ones too low, so the real gap may be much wider than r²SCAN's.", "With spin–orbit coupling a gap in r²SCAN+rVV10 is usually too narrow, so it needn't be nearer the real one than the gap without.", "r²SCAN+rVV10 can choose the wrong magnetic order, or give one to a crystal that really has none."], "caution": "The crystal's structure or ground state is in some doubt; see the notes after the results.", "values": {"filled_shells": {"Cs 5p": {"electrons_per_atom": 6.0, "centre_eV": -9.37, "lower_mark_eV": -9.7, "upper_mark_eV": -9.1}, "Ac 6d": {"electrons_per_atom": 1.8, "centre_eV": null, "lower_mark_eV": null, "upper_mark_eV": -2.1}, "Ac 5f": {"electrons_per_atom": 0.4, "centre_eV": -2.35, "lower_mark_eV": -3.8, "upper_mark_eV": -1.6}, "Np 6d": {"electrons_per_atom": 1.8, "centre_eV": null, "lower_mark_eV": null, "upper_mark_eV": -2.3}, "Np 5f": {"electrons_per_atom": 4.2, "centre_eV": -0.69, "lower_mark_eV": -1.9, "upper_mark_eV": -0.4}, "Se 4p": {"electrons_per_atom": 4.8, "centre_eV": -2.57, "lower_mark_eV": -3.6, "upper_mark_eV": -1.9}}, "shares_within_0.3_eV_of_the_valence_band_top_percent": {"Np 5f": 71, "Se 4p": 22, "Np 6d": 2, "Ac 6d": 2, "Ac 5f": 1, "the rest": 2}, "shares_within_0.3_eV_of_the_conduction_band_bottom_percent": {"Np 6d": 34, "Ac 6d": 29, "Se 4p": 6, "Np 5f": 4, "Ac 5f": 1, "the rest": 26}, "shares_of_the_highest_filled_state_percent": {"Np 5f": 67, "Se 4p": 31, "Ac 5f": 1, "the rest": 1}, "shares_of_the_lowest_empty_state_percent": {"Np 6d": 42, "Ac 6d": 28, "Se 4p": 6, "the rest": 24}, "other_spins_edge_below_the_valence_band_top_eV": 1.61, "other_spins_edge_above_the_conduction_band_bottom_eV": 0.22, "top_and_bottom_have_opposite_spins": false}, "structure": {"cell": {"a": 7.757, "b": 4.476, "c": 8.715, "beta": 107.19}, "sites": [["Cs", "1a", 0, 0, 0], ["Cs", "1e", 0.5, 0.5, 0], ["Ac", "1f", 0, 0.5, 0.5], ["Np", "1g", 0.5, 0, 0.5], ["Se", "2m", 0.2439, 0, 0.6969], ["Se", "2n", 0.2808, 0.5, 0.309]], "relaxed_in": "r²SCAN+rVV10", "starting_structure": "a calculated one from the Alexandria database"}, "ground_state": {"method": "r²SCAN+rVV10", "program": "our DFT code", "energy_above_hull_meV_per_atom": 10, "magnetic_order": "ferromagnetic", "kind_of_order_is_decided_in_this_method": false}, "notes_on_the_results": {"notes": ["Part of Ac 6d lies far down, among the s bands, which pull its lower mark down to −12.7 eV, and can pull its centre too, which comes out at −4.12 eV, so neither is given as a value.", "Part of Np 6d lies far down, among the s bands, which pull its lower mark down to −12.6 eV, and can pull its centre too, which comes out at −4.02 eV, so neither is given as a value.", "The highest energy at which Cs 5p holds most of the states is −9.03 eV, and the next band begins 4.80 eV above that.", "The remaining notes are on the crystal's structure and ground state.", "The magnetic order is undecided, since the lowest states are too close to rank with confidence.", "The gap depends on the order: in r²SCAN+rVV10 and on the same k-points, another state, with opposed spins and no net moment, has a gap that is 0.11 eV wider."]}, "run_times": {"this_property": ["Our DFT code, r²SCAN+rVV10 single point with density of states (8 atoms, 112 k-points, 728-point k-mesh for the density of states, spin-polarised): 4.5 min on 16 vCPUs (Intel Xeon)."]}}